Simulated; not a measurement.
{"formula": "LaYFe4", "space_group": "F-43m", "property": "magnetic ground state among collinear orders", "method": {"name": "r²SCAN", "program": "dft", "known_error": "On metals of V to Ni other than oxides and halides in our tests, it told rightly whether a magnet has a net moment or is an antiferromagnet in 82 of 96, made strong magnets' net moments 14% too large on average, and gave moments to 13 of 22 that have no magnetic order. Its competing phases and elements may have used any of our builds. Put on one zero, their energies agreed within 0.13 meV per atom in nine of ten, but about one magnetic run in fifty ended in another state."}, "notes": ["The moments are spins alone, and a site's is that within a sphere whose radius is about 0.4 of its atom's shortest bond.", "Moments that are too large can reverse the polarisation's sign, as they do in iron.", "r²SCAN puts the magnetic metals Cr, Fe and Co too low in energy beside many of their compounds, so one that has been made can seem unstable, most of all where that element is among its competing phases.", "In our tests r²SCAN made most magnetic metals' net moments too large, a few by over half. A weak moment can be several times too large, and even a large one may not be real."], "caution": "Some of these results are doubtful; see the notes after them.", "values": {"magnetic_order": "ferrimagnetic", "kind_of_order_is_decided_in_this_method": true, "net_moment_μB_per_formula_unit": 8.04, "magnetisation_T": 0.91, "site_moments_μB": {"La": -0.45, "Y": -0.52, "Fe": 2.63}, "spin_polarisation_at_fermi_level_percent": -78, "list_of_orders": [{"order": "parallel spins on Fe with Y opposed", "energy_meV_per_magnetic_atom": 0}, {"order": "spins opposed in 1/4 of the Fe–Fe pairs at 2.63 Å and half at 4.56 Å", "energy_meV_per_magnetic_atom": 104}, {"order": "spins opposed in 1/3 of the Fe–Fe pairs at 2.63 Å and 2/3 at 4.56 Å", "energy_meV_per_magnetic_atom": 160}, {"order": "spins opposed in 2/3 of the Fe–Fe pairs at 2.63 Å and 1/3 at 4.56 Å", "energy_meV_per_magnetic_atom": 302}]}, "structure": {"cell": {"a": 7.443}, "sites": [["La", "4a", 0, 0, 0], ["Y", "4c", 0.25, 0.25, 0.25], ["Fe", "16e", 0.6251, 0.6251, 0.6251]], "relaxed_in": "r²SCAN", "starting_structure": "a calculated one from the Alexandria database"}, "ground_state": {"method": "r²SCAN", "program": "dft", "energy_above_hull_meV_per_atom": 150}, "notes_on_the_results": {"notes": ["By their coarse meshes of k-points, the list's energies can be several meV off.", "The polarisation is averaged over about 0.1 eV, and is negative since it favours the minority spin.", "This is the lowest state found from nine collinear starts. The list's distances and energies, per Fe, are from rougher runs with fewer k-points, on the structure relaxed from parallel spins. With the two compared states relaxed and with the full k-points, the best other state whose large spins aren't parallel lies 72 meV per Fe higher. The list leaves out further states, from +133 up.", "The best other state, which lay at +104 meV per Fe in the rougher runs, has relaxed into a structure that differs from the ground state's by a strain of up to 2.0% and shifts of up to 0.13 Å. A start with parallel spins that is relaxed from there reaches no clearly lower form."]}}